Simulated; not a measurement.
{"material": "MoTe₂ on BiTeI", "family": "stacked monolayers of unlike semiconductors", "design": {"first": "BiTeI", "second": "MoTe2"}, "what": "The band offsets of one monolayer on another. The barrier for an electron is the second sheet's conduction edge less the first's, and for a hole the first's valence edge less the second's. Where a sheet's two faces are of different elements, the one named last faces the other sheet. A polar sheet's free structure may be given either way up. No sheet's stability was tested. Structures are Cartesian, in Å.", "method": "The programs are VASP 6.6.1 (our patched build r9) and our DFT code, both without spin polarisation. Each free sheet is relaxed in r²SCAN+rVV10 in VASP, within its structure type, after a rough relaxation in PBEsol. Its band edges against the vacuum are from HSE06 in VASP, plus a shift by spin–orbit coupling. Its r²SCAN edges, which are given for comparison, are also VASP's, without the coupling. For BiTeI, the spin–orbit shift is the difference between HSE06's bands with and without the coupling, in our DFT code. That sheet's bands are then interpolated onto a finer k-mesh, with the help of r²SCAN's bands with the coupling, also from our DFT code. The rise in the vacuum level across BiTeI is from HSE06 in VASP, plus what the coupling adds to it in our DFT code's HSE06. For MoTe₂, the spin–orbit shift is from r²SCAN in VASP. A slightly strained common cell gives the spacing, the binding and the dipole that joining makes, which is added to the offsets. The stack is relaxed in r²SCAN+rVV10 in VASP, with no dipole correction, and then in our DFT code, with a dipole correction, to forces of 0.03 eV/Å. Its binding and dipole are from single points in r²SCAN+rVV10 in our DFT code, with a dipole correction and without spin–orbit coupling. The common cell stands for a twisted or incommensurate stack, on which the spacing and binding depend. The sheets' mixing of states and screening of each other are left out, as are excitons, and an alloy is one ordered cell. The check against measurements used only VASP, with spin–orbit shifts from r²SCAN, so the steps in our DFT code are untested against measurement.", "check_against_measurements": {"summary": "No barrier for electrons was scored against a measurement in this family. Five between dichalcogenides of Mo, W or Pt were missed by 0.07 eV on average (Baranowski 2017, Li 2021, Catanzaro 2023, Zhao 2024, Zhang 2025). The one that was found for another sheet, from MoS₂ into BN, is converted from two measurements for holes that disagree (Xing 2020, Huberich 2026), and the calculation is 1.3 eV under their mean. The barrier for holes failed its check, mostly through doubtful measurements that it missed by up to 2.8 eV, as from WSe₂ into SnS₂ (Zribi 2019). It was 0.4 to 0.5 eV too small into BN from three dichalcogenides (Ulstrup 2019, Sushko 2020, Magorrian 2022), and 0.4 too large from MoSe₂ into PbI₂ (Xiao 2020). From WS₂ into GaS it is 0.97 eV, against 0.58 for stoichiometric GaS and 0.92 for a sulphur-poor film (Lu 2021). The least change below is a guess from those misses. No binding energy was checked.", "properties": {"barrier for electrons": {"bar": "unchecked", "least_change_taken_as_resolved": "0.6 eV"}}, "failed": {"barrier for holes": "an error in a change of 1.12 eV, against a bar of 0.35 and 1.07 for predicting no change, mostly through three doubtful measurements among nine"}}, "caution": "Some of these results are doubtful; see the notes after them.", "first": {"name": "BiTeI", "formula": "BiTeI", "structure_type": "octahedra, like CdI₂", "edges_against_the_facing_vacuum_eV": {"r2SCAN": {"valence": -6.195, "conduction": -4.311}, "HSE06": {"valence": -6.44, "conduction": -4.316}, "HSE06_with_spin_orbit_shift": {"valence": -6.296, "conduction": -5.323}}, "edges_in_this_cell's_zone": ["0.24 Å⁻¹ from Γ", "0.07 Å⁻¹ from Γ"], "gap_eV": 0.974, "least_direct_gap_eV": 1.144, "vacuum_rise_from_far_to_facing_side_eV": 0.572, "before_relaxing": {"symbols": ["I", "Bi", "Te"], "cell": [[4.3043, 0.0, 0.0], [-2.15215, 3.727633, 0.0], [0.0, 0.0, 17.378938]], "positions": [[0.0, 2.485089, 7.0], [0.0, 0.0, 8.698362], [2.15215, 1.242544, 10.378938]]}, "relaxed": {"symbols": ["I", "Bi", "Te"], "cell": [[4.355657, 0.0, 0.0], [-2.177829, 3.77211, 0.0], [0.0, 0.0, 17.788384]], "positions": [[-0.0, 2.51474, 7.0], [-0.0, 0.0, 9.077752], [2.177829, 1.25737, 10.788384]]}}, "second": {"name": "MoTe2", "formula": "MoTe2", "structure_type": "trigonal prisms, like MoS₂", "edges_against_the_facing_vacuum_eV": {"r2SCAN": {"valence": -5.036, "conduction": -3.867}, "HSE06": {"valence": -5.216, "conduction": -3.713}, "HSE06_with_spin_orbit_shift": {"valence": -5.084, "conduction": -3.716}}, "edges_in_this_cell's_zone": ["K", "K"], "gap_eV": 1.367, "least_direct_gap_eV": 1.367, "vacuum_rise_from_far_to_facing_side_eV": 0.0, "before_relaxing": {"symbols": ["Te", "Mo", "Te"], "cell": [[3.5894, 0.0, 0.0], [-1.7947, 3.108512, 0.0], [0.0, 0.0, 17.58497]], "positions": [[0.0, 2.072341, 7.0], [0.0, 0.0, 8.792485], [0.0, 2.072341, 10.58497]]}, "relaxed": {"symbols": ["Te", "Mo", "Te"], "cell": [[3.542262, 0.0, 0.0], [-1.771131, 3.067689, 0.0], [0.0, 0.0, 17.591053]], "positions": [[-0.0, 2.045126, 7.0], [-0.0, 0.0, 8.795526], [-0.0, 2.045126, 10.591053]]}}, "alignment": "type III, with the conduction edge of BiTeI 0.21 eV below the valence edge of MoTe₂", "barriers_from_first_into_second_eV": {"electron": 1.574, "hole": -1.181}, "stack": {"principal_strains": [[-0.0112, -0.0112], [0.0116, 0.0116]], "spacing_A": 3.74, "rigid_binding_meV_per_A2": 13.52, "rise_of_second_sheet_by_the_dipole_eV": -0.032, "before_relaxing": {"symbols": ["I", "Bi", "Te", "I", "Bi", "Te", "I", "Bi", "Te", "I", "Bi", "Te", "I", "Bi", "Te", "I", "Bi", "Te", "I", "Bi", "Te", "I", "Bi", "Te", "I", "Bi", "Te", "Te", "Mo", "Te", "Te", "Mo", "Te", "Te", "Mo", "Te", "Te", "Mo", "Te", "Te", "Mo", "Te", "Te", "Mo", "Te", "Te", "Mo", "Te", "Te", "Mo", "Te", "Te", "Mo", "Te", "Te", "Mo", "Te", "Te", "Mo", "Te", "Te", "Mo", "Te", "Te", "Mo", "Te"], "cell": [[12.920232, 0.0, 0.0], [-6.460117, 11.18925, 0.0], [0.0, 0.0, 25.006437]], "positions": [[0.0, 2.4865, 10.788384], [0.0, 0.0, 8.710632], [2.153373, 1.24325, 7.0], [-2.153372, 6.21625, 10.788384], [-2.153372, 3.72975, 8.710632], [0.0, 4.973, 7.0], [-4.306744, 9.946, 10.788384], [-4.306744, 7.4595, 8.710632], [-2.153372, 8.70275, 7.0], [4.306744, 2.4865, 10.788384], [4.306744, 0.0, 8.710632], [6.460117, 1.24325, 7.0], [2.153372, 6.21625, 10.788384], [2.153372, 3.72975, 8.710632], [4.306744, 4.973, 7.0], [-0.0, 9.946, 10.788384], [-0.0, 7.4595, 8.710632], [2.153372, 8.70275, 7.0], [8.613488, 2.4865, 10.788384], [8.613488, 0.0, 8.710632], [10.766861, 1.24325, 7.0], [6.460116, 6.21625, 10.788384], [6.460116, 3.72975, 8.710632], [8.613489, 4.973, 7.0], [4.306744, 9.946, 10.788384], [4.306744, 7.4595, 8.710632], [6.460116, 8.70275, 7.0], [9.254776, 1.317615, 18.006437], [10.745572, 2.752135, 16.210911], [9.254776, 1.317615, 14.415384], [6.770116, 3.89975, 18.006437], [8.260912, 5.334269, 16.210911], [6.770116, 3.89975, 14.415384], [5.776252, 0.456904, 18.006437], [7.267048, 1.891423, 16.210911], [5.776252, 0.456904, 14.415384], [4.285456, 6.481885, 18.006437], [5.776252, 7.916404, 16.210911], [4.285456, 6.481885, 14.415384], [3.291592, 3.039038, 18.006437], [4.782388, 4.473558, 16.210911], [3.291592, 3.039038, 14.415384], [-4.162389, 10.785442, 18.006437], [3.788524, 1.030712, 16.210911], [-4.162389, 10.785442, 14.415384], [1.800796, 9.064019, 18.006437], [3.291592, 10.498538, 16.210911], [1.800796, 9.064019, 14.415384], [0.806932, 5.621173, 18.006437], [2.297728, 7.055692, 16.210911], [0.806932, 5.621173, 14.415384], [-0.186932, 2.178327, 18.006437], [1.303864, 3.612846, 16.210911], [-0.186932, 2.178327, 14.415384], [5.27932, 9.924731, 18.006437], [0.31, 0.17, 16.210911], [5.27932, 9.924731, 14.415384], [-1.677728, 8.203308, 18.006437], [-0.186932, 9.637827, 16.210911], [-1.677728, 8.203308, 14.415384], [10.24864, 4.760461, 18.006437], [-1.180796, 6.194981, 16.210911], [10.24864, 4.760461, 14.415384], [7.76398, 7.342596, 18.006437], [-3.665456, 8.777115, 16.210911], [7.76398, 7.342596, 14.415384]]}, "relaxed": {"symbols": ["I", "Bi", "Te", "I", "Bi", "Te", "I", "Bi", "Te", "I", "Bi", "Te", "I", "Bi", "Te", "I", "Bi", "Te", "I", "Bi", "Te", "I", "Bi", "Te", "I", "Bi", "Te", "Te", "Mo", "Te", "Te", "Mo", "Te", "Te", "Mo", "Te", "Te", "Mo", "Te", "Te", "Mo", "Te", "Te", "Mo", "Te", "Te", "Mo", "Te", "Te", "Mo", "Te", "Te", "Mo", "Te", "Te", "Mo", "Te", "Te", "Mo", "Te", "Te", "Mo", "Te", "Te", "Mo", "Te"], "cell": [[12.920232, 0.0, 0.0], [-6.460117, 11.18925, 0.0], [0.0, 0.0, 25.178448]], "positions": [[0.011416, 2.495368, 10.82815], [-0.007472, -0.009342, 8.74485], [2.151332, 1.234879, 7.029014], [-2.149386, 6.216462, 10.867617], [-2.157758, 3.73149, 8.747831], [0.00539, 4.971993, 7.029495], [-4.324647, 9.902314, 10.84644], [-4.312362, 7.445409, 8.750732], [-2.15018, 8.684171, 7.031511], [4.327814, 2.464254, 10.85477], [4.305509, -0.014059, 8.760226], [6.44167, 1.23332, 7.021857], [2.175054, 6.217122, 10.868091], [2.160184, 3.726504, 8.747905], [4.306854, 4.979863, 7.012595], [-0.009738, 9.933551, 10.878783], [0.000214, 7.454622, 8.773317], [2.147518, 8.705167, 7.033584], [8.599247, 2.509575, 10.859919], [8.601636, -0.001964, 8.762636], [10.753942, 1.236955, 7.028043], [6.448824, 6.200418, 10.866949], [6.45772, 3.724791, 8.744796], [8.611643, 4.958709, 7.008555], [4.271537, 9.950721, 10.852048], [4.30235, 7.453238, 8.755435], [6.46219, 8.695129, 7.01974], [9.248863, 1.312092, 18.157994], [10.742621, 2.751432, 16.392858], [9.268977, 1.310118, 14.601766], [6.772911, 3.904313, 18.143107], [8.261516, 5.338443, 16.36474], [6.769389, 3.902832, 14.581397], [5.788946, 0.459144, 18.147717], [7.271889, 1.894901, 16.366331], [5.772935, 0.471701, 14.586376], [4.283637, 6.484869, 18.146107], [5.78343, 7.916508, 16.375055], [4.290317, 6.488451, 14.584779], [3.299165, 3.053061, 18.162687], [4.783494, 4.480401, 16.368445], [3.275236, 3.049629, 14.609136], [-4.145148, 10.789009, 18.170448], [3.794876, 1.044049, 16.38574], [-4.162406, 10.808713, 14.620051], [1.798122, 9.061251, 18.143851], [3.298169, 10.493695, 16.378395], [1.812215, 9.066106, 14.579932], [0.800608, 5.638465, 18.154071], [2.296642, 7.056876, 16.363077], [0.796454, 5.613079, 14.595517], [-0.190468, 2.1865, 18.18091], [1.298673, 3.620334, 16.395986], [-0.187753, 2.172954, 14.635954], [5.278984, 9.914923, 18.167447], [0.316332, 0.173426, 16.409185], [5.30221, 9.933357, 14.616029], [-1.669034, 8.212734, 18.144476], [-0.181703, 9.644286, 16.358189], [-1.679473, 8.212142, 14.58104], [-2.677322, 4.771818, 18.153259], [-1.186389, 6.2009, 16.367897], [-2.671608, 4.747475, 14.595484], [7.771627, 7.344034, 18.149287], [-3.658545, 8.787018, 16.375354], [7.774365, 7.355298, 14.589692]]}}, "notes_on_the_results": {"warnings": ["Whatever its alignment is said to be, the junction has next to no gap, by HSE06's or r²SCAN's edges or at the k-points of the strained stack. Electrons can then cross between the sheets, which the stack's coarse k-mesh counts badly, so the dipole, the barriers and the type of alignment are unreliable."]}, "run_times": ["HSE06 bands of a free sheet in our DFT code, on 12×12 k-points (3 atoms): 35 s on 16 vCPUs (Intel Xeon).", "HSE06 bands of a free sheet with spin–orbit coupling in our DFT code, on 12×12 k-points (3 atoms): 598 s on 16 vCPUs (Intel Xeon).", "r²SCAN bands of a free sheet with spin–orbit coupling in our DFT code, on 24×24 k-points (3 atoms): 79 s on 16 vCPUs (Intel Xeon).", "relaxation in r²SCAN+rVV10, in our DFT code (66 atoms): 52 s on 16 vCPUs (AMD EPYC).", "single point in r²SCAN+rVV10, in our DFT code (66 atoms): 30 s on 16 vCPUs (AMD EPYC).", "single point in r²SCAN+rVV10, in our DFT code, 2 runs (27 to 39 atoms): 22 to 27 s each on 8 vCPUs (AMD EPYC)."]}